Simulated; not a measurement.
{"formula": "LiTaO3", "space_group": "R3c", "property": "an insulator's band gap by Slater's half-occupation idea, a semilocal stand-in for GW", "method": {"name": "the DFT-1/2 method, starting from the crystal as relaxed in r²SCAN", "program": "VASP 6.6.1; Quantum ESPRESSO 7.5 for the free atoms' tabulated potentials", "run_in": "PBEsol-1/2", "in_general": "Ferreira, Marques and Teles's method (2008) adds to PBEsol the change in an atom's potential on losing half an electron, cut off to give the widest gap. It is self-consistent, without spin–orbit coupling. Against Tran and Blaha's measured gaps (2017), ours average 0.3 eV too wide for 32 semiconductors (at worst 1.0), and too narrow for five wide-gap oxides (0.5), seven wide-gap halides (1.0), and copper(I) oxide and halides (0.9). Quantum ESPRESSO's atomic code gives that change in the potential, and VASP the levels. Our own scripts trim the change, add it to the PAW data, choose the shells and radii, and find the band edges.", "caveats": ["Its base functional and its rule for d shells were kept here partly because the alternatives overshot measured gaps further, and this crystal may have been among those compared."]}, "values": {"band_gap_in_PBEsol-1/2_in_eV": 5.76, "excess_of_the_least_direct_gap_over_the_band_gap_in_PBEsol-1/2_in_eV": 0.02}, "structure": {"cell": {"a": 5.136, "c": 13.8}, "sites": [["Li", "6a", 0, 0, 0], ["Ta", "6a", 0, 0, 0.2168], ["O", "18b", 0.0471, 0.3437, 0.2856]], "relaxed_in": "r²SCAN", "starting_structure": "a measured one from the Crystallography Open Database"}, "notes_on_the_results": {"notes": ["Band gap in PBEsol-1/2, by VASP, on the structure that r²SCAN gave: 5.76 eV, indirect, from a point near k = (0, 0, 0.49) to Γ. At their nearest, the two edges' k-points lie 0.23 Å⁻¹ apart. The least direct gap is 5.77 eV, at Γ. Here k is in the reciprocal axes of the conventional cell.", "In plain PBEsol, the valence top's projection on the atoms' orbitals is 96% O p. Half an electron was taken from O 2p.", "The radius was scanned on a coarser k-mesh, where plain PBEsol gives a gap of 3.84 eV. With O 2p's potential cut off at 1.24, 1.45 and 1.70 Å, the gap is 5.62, 5.75 and 5.29 eV, so 1.39 Å was taken, at the peak of a curve through those.", "With the correction, the projection is 98% O p at the valence top, and 92% Ta d at the conduction bottom.", "Band gap in r²SCAN itself, by our DFT code in the ground state: 4.36 eV, indirect, from a point near k = (0.01, 0.03, 0.47) to Γ."]}, "run_times": {"this_calculation": ["VASP, PBEsol-1/2 ground state and band-edge search, with the coarser runs that choose the correction (10 atoms, 108 k-points): 4.8 min on 16 vCPUs (Intel Xeon)."]}}